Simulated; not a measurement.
{"formula": "Ti6RuZn5", "space_group": "Cmmm", "property": "optical response and colour of a metal", "method": {"name": "r²SCAN", "program": "dft", "known_error": "In our tests on 21 metals, its reflectance near 633 nm missed the measured one by 4 percentage points in the median, but by 19 to 28 in copper, TiN and AuAl₂, and in an earlier test by 38 in VN."}, "notes": ["The spectrum is that of independent particles, without local fields or spin–orbit coupling. The free electrons' damping isn't calculated, but taken as 0.1 eV. The transitions between bands are smeared by 0.1 eV, and their lifetimes, which would smooth peaks and dips, are left out.", "A reflectance is a flat surface's at normal incidence, and the colour is that of its mirror reflection in daylight. They and ε are means over polarisations. The film is free-standing and has that mean ε, and the sunlight is AM1.5G. The sphere is far smaller than the wavelength, and a value for a range is a mean over photon energy."], "caution": "Some of these results are doubtful; see the notes after them.", "structure": {"cell": {"a": 4.402, "b": 13.168, "c": 6.238}, "sites": [["Ti", "4k", 0, 0, 0.2487], ["Ti", "8n", 0, 0.3363, 0.246], ["Ru", "2b", 0.5, 0, 0], ["Zn", "2c", 0.5, 0, 0.5], ["Zn", "4i", 0, 0.1659, 0], ["Zn", "4j", 0, 0.1704, 0.5]], "relaxed_in": "r²SCAN", "starting_structure": "a calculated one from the Alexandria database"}, "values": {"unscreened_plasma_energy_of_free_electrons_eV": null, "polarisation_of_plasmon_and_onset": "none, as they are those of the mean ε", "lowest_plasmon_eV": null, "interband_onset_eV": null, "reflectance_percent": {"450 nm": 50, "550 nm": 56, "633 nm": 58, "650 nm": 58}, "permittivity_at_633_nm": {"ε1": -0.69, "ε2": 25}, "interband_ε2": {"0.5 eV": 49, "0.75 eV": 42, "1 eV": 38, "1.25 eV": 33, "1.5 eV": 36, "2 eV": 24, "3 eV": 13, "5 eV": 6.0}, "plasmonic_quality_−ε1/ε2_at_633_nm": 0.03, "colour_CIELAB": {"L*": 80, "a*": -1, "b*": 5, "C*": 5}, "sunlight_absorbed_by_an_opaque_piece_percent": 43, "daylight_through_a_10_nm_film_percent": 21, "width_of_hyperbolic_range_eV": 0.0, "absorption_of_a_small_sphere_in_water_um2_per_um3": {"400 to 700 nm": 15, "700 to 1350 nm": 3.6}, "mean_interband_ε2_from_800_to_2500_nm": 39}, "ground_state": {"method": "r²SCAN", "program": "dft", "energy_above_hull_meV_per_atom": 42, "magnetic_order": "none"}, "notes_on_the_results": {"notes": ["In this method it is a semimetal, whose few free carriers depend on how the Fermi level is smeared. Their plasma energy comes out about 1.4 eV (1.6 along a, 1.2 along b and 1.4 along c), which is too rough to count as a value, and the plasmon gets none either.", "Up to 8 eV, the mean ε₂ of the transitions between bands has local peaks of 8.8 at 5.6 eV and 11 at 7.0 eV. It is already over 1 at 0.3 eV, the lowest energy that is looked at, so no onset is given.", "At 633 nm, by axis, ε is −1.9 + 24i along a, −0.53 + 26i along b and 0.32 + 25i along c.", "Between 0.5 and 5 eV, a small sphere of it in water absorbs with its most prominent peak at 4.81 eV, where its cross-section for each volume is 71 μm² per μm³ and ε is −1.4 + 6.3i for the polarisation that absorbs most. The sphere's plasmon needs ε₁ near −3.5 and a small ε₂.", "From 1.69 eV to 2.00 eV, ε₁ is negative for one polarisation and positive for another, and that is the widest of several such stretches. But to count as hyperbolic it has to be larger in size than ε₂ in both, and no such range is 0.05 eV wide. Within that stretch it comes nearest at 1.78 eV, where ε is −1.9 + 29i along a, −0.61 + 29i along b and 1.8 + 28i along c."]}, "run_times": {"this_property": ["r²SCAN single point with independent-particle optics (12 atoms, 320 k-points, 80-point k-mesh for the optics, 166 bands, k·p interpolation between the k-points): 2.6 min on 4 vCPUs (AMD EPYC)."]}}